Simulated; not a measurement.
{"step": "MoO(OH)Br2* + H* → MoOBr2* + H2O*", "face": "Mo₅Si₃(110)", "about": "Part of a network of reactions for the thermal atomic layer deposition of Mo5Si3 on itself. The slab was cut from the crystal at rev-vdW-DF2's lattice (a = 9.661, c = 4.905 Å), and is 6.8 Å thick, with its lowest 39% of atoms held and Si outermost. In rev-vdW-DF2 it had the lowest surface energy of 18 endings of 3 low-index faces that aren't polar, each in its smallest cell, at chemical potentials midway between those of the film's equilibria with its two neighbouring solids. In rev-vdW-DF2's tests of this slab with Cl, CO and an adatom, a finer k-mesh than the energies' moved an energy of adsorption by up to 0.01 eV (0.7%), a wider cell (where the site was the same) by 0.010 eV (0.5%), and more held layers by 0.11 eV (5.8%), where the percentages are of those energies' mean size.", "method": "Plane-wave PAW DFT in our DFT code. rev-vdW-DF2 made the structures and vibrations, from starts that learned potentials proposed, and r²SCAN+rVV10, optB88-vdW and RPBE are single points on those structures. optB88-vdW is close kin to rev-vdW-DF2, so their agreement shows little, and RPBE has no dispersion, so it binds large fragments too weakly. A star marks what is adsorbed. Each fragment is alone in its cell on a clean face, where a film that grows is crowded and rough. Energies are electronic, with no zero-point energy unless they say so. The slab is Mo30Si24, with its lowest 21 atoms held, in a cell of 1.01 nm² by 22.5 Å, with a dipole correction. Its k-mesh is 2×2 shifted for structures and 3×3 for energies, which are extrapolated from a Gaussian smearing of 0.2 eV. Each energy had a search for lower electronic states. rev-vdW-DF2's also tested for a magnet, and the other methods have spin only where it found one. Wavenumbers are with the slab held still, so by the reduced mass the stretch of a bond to one of its atoms is too low, by up to about half where that atom is much the lighter. Reactants and products are each at their lowest found, and apart, from runs that aren't among those timed here. Atoms count as bonded within 1.22 times the sum of their covalent radii plus 0.1 Å, and hollows of different stacking aren't told apart.", "search": "The learned potential PET-MAD began 36 scans and 80 guesses with the bonds half made, and refined the lowest, which it also tried at 24 other places. Another learned potential climbed from 32 copies of the lowest tops. DFT tried 2 of the lowest paths, and a lower one may exist. Moves between sites and conformers are taken to be faster than the step. One calculator jumped between all these structures, which is the likely cause of any warning on its trajectory's energy.", "known_errors": ["Against 15 barriers of small molecules on Ru, Rh, Ir and NiAl, derived from measurements (three are those of functionals that match molecular beams, one of them RPBE), the mean absolute error was 0.41 eV (46% of the mean size) in rev-vdW-DF2, 0.50 (55%) in r²SCAN+rVV10, 0.35 (39%) in optB88-vdW and 0.16 (18%) in RPBE. On average rev-vdW-DF2 put the 7 from the gas 0.56 eV (77%) too low, the 5 splittings on the surface 0.29 eV (31%) too low and the 3 recombinations 0.28 eV (22%) too high. In rev-vdW-DF2, 29 differences between them of over 0.2 eV (0.87 on average) were 58% off, and 86% had the right sign. So rev-vdW-DF2 missed our pass mark (0.2 eV and 25%, with differences under 50% off and 85% right in sign). RPBE met it. Trends between faces are barely tested. No measured case had a halogen, a precursor or a large ligand, or was on Mo or a silicide.", "In all 26 whole reactions that were checked against tabulated enthalpies (of metal halides, carbonyls and RuO₄), all four methods put the way from the gaseous precursor to the film too far uphill, by a mean 1.6 to 1.9 eV a molecule (47% to 57% of the mean size). Their spread doesn't show this error, and how it's shared among the steps is unknown.", "A random 162 steps were searched again on PET-MAD alone, about three times as hard and from another seed. In rev-vdW-DF2 its top was over 0.1 eV lower (about 14% of a typical barrier) in 24, and that much higher in 11. Only 10 of the lower ones were converged saddles that lead to the products, and those were at most 0.5 eV lower.", "As a test of the program alone, VASP made r²SCAN+rVV10 single points on the same structures for 1099 steps of smaller fragments without spin. Its barriers differed from our DFT code's by a mean 0.004 eV (0.6% of their mean size), and by at most 0.03."], "outcome": "On the lowest proposed path DFT couldn't converge this step's saddle, so the barrier is only an estimate, which may be too high or too low. The top is no stationary point: DFT relaxed it with its reacting coordinates held where PET-MAD's path was highest, and with springs on any other bond within the adsorbate that was about to part. ", "reaction_energy_eV": {"rev-vdW-DF2": 0.85, "r²SCAN+rVV10": 0.9, "optB88-vdW": 0.92, "RPBE": 0.87, "range": "0.07 eV, 8% of their mean size (0.07 eV without RPBE)", "signs": "agree"}, "in_rev-vdW-DF2": {"apart": {"MoO(OH)Br2*": "Mo to 3 Mo and 3 Si; Br to 2 Mo; O to 1 Si; O to 2 Mo", "H*": "H to 2 Mo", "MoOBr2*": "Mo to 3 Mo and 3 Si; Br to 2 Mo (×2); O to 1 Si", "H2O*": "O to 1 Mo"}, "at_the_top": {"bonds_to_the_slab_Å": {"Mo1–Si(s)": [2.44, 2.5, 2.63], "Mo1–Mo(s)": [2.9, 3.1, 3.17], "Br2–Mo(s)": [2.65, 2.7], "O4–Si(s)": [1.9], "O6–Mo(s)": [1.98, 2.09], "H7–Si(s)": [1.9]}, "own_bonds_Å": {"Mo1–Br2": 2.9, "Mo1–Br3": 2.49, "O4–H5": 0.99, "Mo1–O6": 2.1, "O4–H7": 1.19}, "bader_charge_e": -1.43, "bader_charges_e": {"Mo1": 0.85, "Br2": -0.44, "Br3": -0.49, "O4": -1.24, "H5": 0.59, "O6": -1.03, "H7": 0.33}, "work_function_eV": {"clean": 4.92, "with_it": 4.95}, "d_band_centre_of_the_bonded_atoms_when_clean_eV": -0.34, "largest_move_of_a_slab_atom_Å": 0.29, "wavenumbers_cm-1": "1206i 33 45 56 72 99 110 148 158 188 255 272 276 423 436 507 508 659 985 1337 3489"}}, "run_times": ["a search for a fragment's poses with the learned potential PET-MAD (60 atoms): 916 s on 16 vCPUs (Intel Xeon).", "a search for a step's saddles with the learned potential PET-MAD (61 atoms): 3,819 s on 16 vCPUs (Intel Xeon).", "rev-vdW-DF2 search for a saddle and its ends in our DFT code, with the learned potential PET-MAD choosing the steps (61 atoms): 2,522 s on 16 vCPUs (AMD EPYC).", "rev-vdW-DF2 relaxation of a slab in our DFT code (54 atoms): 20 s on 16 vCPUs (AMD EPYC).", "rev-vdW-DF2 single point on a slab in our DFT code, with a search for lower electronic states, 3 runs (54 to 61 atoms): 14 to 202 s each on 16 vCPUs (AMD EPYC, Intel Xeon).", "r²SCAN+rVV10 single point on a slab in our DFT code, with a search for lower electronic states, 2 runs (54 to 61 atoms): 105 to 155 s each on 16 vCPUs (Intel Xeon).", "optB88-vdW single point on a slab in our DFT code, with a search for lower electronic states, 2 runs (54 to 61 atoms): 19 to 21 s each on 16 vCPUs (AMD EPYC).", "RPBE single point on a slab in our DFT code, with a search for lower electronic states, 2 runs (54 to 61 atoms): 16 to 81 s each on 16 vCPUs (AMD EPYC, Intel Xeon).", "searches for saddles and their ends with a learned potential, and not DFT (61 atoms): 9 s on one shared H100.", "rev-vdW-DF2 force constants of an adsorbate by finite differences in our DFT code, 2 runs (61 atoms): 206 to 329 s each on 16 vCPUs (AMD EPYC)."]}